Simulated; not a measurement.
{"formula": "BaSr3Ge2", "space_group": "Pmc2_1", "property": "electronic permittivity and Born charges", "method": {"name": "HSE06 perturbation theory, with the ions held, on the structure from r²SCAN", "program": "dft", "known_error": "In our tests of HSE06 on 19 crystals without moments, the electronic permittivity was typically 2% from the measured one, and at worst 35% too low."}, "notes": ["The structure's stability wasn't tested in HSE06."], "caution": "Some of these results are doubtful; see the notes after them.", "values": {"electronic_permittivity": null, "refractive_index": null, "principal_refractive_indices": null, "birefringence": null, "reflectance_below_the_gap": null, "electronic_polarisability_Å3_per_formula_unit": null, "electronic_permittivity_tensor": null, "born_charges_e": null}, "structure": {"cell": {"a": 5.222, "b": 9.624, "c": 8.385}, "sites": [["Ba", "2a", 0, 0.076, 0], ["Sr", "2a", 0, 0.3323, 0.3714], ["Sr", "2b", 0.5, 0.1735, 0.6665], ["Sr", "2b", 0.5, 0.4254, 0.0426], ["Ge", "2a", 0, 0.3538, 0.7575], ["Ge", "2b", 0.5, 0.1523, 0.2777]], "relaxed_in": "r²SCAN", "starting_structure": "a calculated one from the Alexandria database"}, "ground_state": {"method": "r²SCAN", "program": "dft", "energy_above_hull_meV_per_atom": 4, "magnetic_order": "none"}, "notes_on_the_results": {"notes": ["The numbers that follow are only as calculated, and are too unsure to count as results. The response to a field didn't converge with the k-points of our usual mesh, and no finer one was run.", "Electronic permittivity ε∞, with the ions held: 12.14 along a, 11.86 along b and 12.72 along c, with a mean of 12.24. Well below the gap and above the vibrations, the mean gives a refractive index of 3.499, and the birefringence is 0.122.", "Born charges in e, as means over directions: Ba +2.32 (principal values +1.99, +2.35 and +2.62), Sr1 +1.55, Sr2 +1.63, Sr3 +2.28 (principal values +2.11, +2.22 and +2.52), Ge1 −3.82, Ge2 −3.96.", "Where the gap without exact exchange is narrow or closed, as it is here, HSE06's electronic permittivity can be far off.", "The remaining notes are on the crystal's structure and ground state.", "In r²SCAN, a gap as narrow as this crystal's is often half the real one, or less."]}, "run_times": {"this_property": ["HSE06 single point (12 atoms, 24 k-points): 47 s on 16 vCPUs (Intel Xeon).", "HSE06 DFPT permittivity and Born charges with their ground state (12 atoms, 24 k-points): 18 min on 32 vCPUs (Intel Xeon).", "Together these used 10 vCPU-hours."]}}